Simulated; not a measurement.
{"formula": "Mg6CdZnO8", "space_group": "P4/mmm", "property": "point defect", "of": {"defect": "Li on Cd's site"}, "method": {"name": "r²SCAN supercell at one k-point, searched from several starting structures in PBEsol, relaxed in VASP, given its energies by single points in our DFT code, corrected for its size, and set against HSE06's band edges", "program": "VASP 6.6.1 for the supercells' structures, with our DFT code for their energies, our DFT code for the band edges and the permittivity, and pydefect 0.10.1 for the correction", "known_error": "Twenty-four acceptors' levels were 0.26 eV from measured ones on average, and mostly too deep; formation energies were 0.5 eV off for Schottky and Frenkel pairs, nearly all in halides, and a like calculation of neutral oxygen vacancies was 0.8 eV off. All those tests but the oxygen vacancies' had VASP's energies for the supercells, and not our DFT code's. The cells weren't relaxed again in our DFT code, which would usually change the energies only slightly."}, "notes": ["Charges from +1 to −1 were calculated, in a supercell of 80 atoms whose images lie 9.6 Å apart. There, at one mean-value k-point, away from Γ, VASP relaxed eight defect structures with PBEsol, and then, with r²SCAN, the best at each charge that the defect held. A relaxation stops, often at its first step in the second functional, once it is predicted to gain under 4 meV more in the first or 8 meV in the second, and that gain is counted. One that runs out of steps may have up to 50 meV left. The size correction (after Kumagai and Oba) uses a static permittivity of 12.9 to 15.3 by axis.", "The remaining notes are on the crystal's structure and ground state.", "The gap of an oxide of Zn, Cd, In or tetravalent Sn in r²SCAN is often half the real one."], "caution": "Some of these results are doubtful; see the notes after them.", "structure": {"cell": {"a": 4.32, "c": 8.57}, "sites": [["Mg", "1a", 0, 0, 0], ["Mg", "1b", 0, 0, 0.5], ["Mg", "4i", 0, 0.5, 0.2565], ["Cd", "1c", 0.5, 0.5, 0], ["Zn", "1d", 0.5, 0.5, 0.5], ["O", "2e", 0, 0.5, 0.5], ["O", "2f", 0, 0.5, 0], ["O", "2g", 0, 0, 0.25], ["O", "2h", 0.5, 0.5, 0.2651]], "relaxed_in": "r²SCAN", "starting_structure": "a calculated one from the Materials Project"}, "values": {"host_band_gap_eV": 2.96, "stable_charges": [0, -1], "transition_levels": [{"charges": "0/-1", "above_valence_band_eV": 0.04, "below_conduction_band_eV": 2.92, "kind": "shallow acceptor"}], "formation_energy_with_fermi_level_at_valence_band_top_eV": {"0": -0.46, "-1": -0.42}, "formation_energy_with_fermi_level_in_mid_gap_eV": -1.9, "growth_for_these_energies": {"favours_the_defect": "most", "chemical_potentials_from_elements_at_0_K_eV": {"Li": -2.47, "Cd": -1.41}, "in_equilibrium_with": ["the phases into which the crystal would decompose, in its place", "O₂ gas at 1000 K and 1 bar", "solid CdO from the Materials Project", "solid ZnO from the Materials Project", "solid Li₁₀Zn₄O₉ from the Materials Project"]}}, "ground_state": {"method": "r²SCAN", "program": "our DFT code", "energy_above_hull_meV_per_atom": 79, "magnetic_order": "none"}, "notes_on_the_results": {"notes": ["Its formation energy is below zero at every Fermi level, so either the crystal takes up this defect in bulk, or a competing phase that would limit it isn't listed.", "Aligned by the mean electrostatic potential, HSE06's valence-band top lies 0.78 eV below r²SCAN's, and its conduction-band bottom 0.14 eV above r²SCAN's, whose gap is 2.04 eV with the supercell's settings. Unless it is said below, a deep level stays put while those edges move, so its depth changes by that edge's shift.", "The formation energies and levels are from single points in our DFT code with r²SCAN, at the same k-point, on the structures that VASP relaxed: the perfect cell's and the defect's at a charge of −1. The elements' energies are our DFT code's too, as the chemical potentials are. The structures, the spins, the orbitals that decide which states count and the band masses are VASP's. So are r²SCAN's own gap and band edges above.", "The level (0/−1) is shallow: no deeper state of its hole was found by a search that began in PBEsol, and a hydrogen-like model with a calculated band mass of 0.66 free-electron masses binds it by roughly 0.043 eV.", "At a charge of −1, it has 6 O at 2.05 to 2.22 Å, where Cd had 6 O at 2.16 to 2.27 Å.", "These energies put the crystal 79 meV per atom above its competing phases of other formulas, so it is taken as level with them, which narrows the chemical potentials' range or fixes them.", "O₂ is taken as no richer than at 1000 K and 1 bar, and all else is at 0 K. No growth is in equilibrium with so unstable a crystal. Its own atoms' chemical potentials are on average 0.08 eV higher than those that are used, and one element's may be many times that, which would shift the formation energies, but not the levels.", "Only the nearest neighbours are listed, so longer bonds may be left out. HSE06 often makes so wide a gap too narrow, by a few tenths of an eV or, in the widest, by over 2 eV, so levels may lie further from one edge or both than is given, and one just inside the true gap may be missed. The edges' error also passes into the formation energies of charged states, and of those with a shallow or localised carrier.", "Another form of this crystal is 1 meV per atom lower, so this one may be unstable to a distortion that this supercell can't hold."]}, "run_times": {"this_property": ["Our DFT code, r²SCAN single point (16 atoms, 64 k-points): 8 s on 4 vCPUs (Intel Xeon).", "Our DFT code, HSE06 single point (16 atoms, 64 k-points): 21 s on 16 vCPUs (Intel Xeon).", "Our DFT code, r²SCAN single point with band energies (16 atoms, 128 k-points, bands at 4 k-points): 10 s on 4 vCPUs (Intel Xeon).", "Our DFT code, r²SCAN DFPT Γ-point phonons, permittivity and Born charges with their ground state (16 atoms, 64 k-points, further k-points of its own for the field's response): 37 s on 16 vCPUs (AMD EPYC).", "pydefect, finite-size charge corrections, 12 runs: 2 to 3 s each on 4 vCPUs (AMD EPYC), summing to 29 s.", "Our DFT code, r²SCAN single point, 2 runs (80 atoms, 1 k-point): 6 s and 48 s (charged cell) on 4 vCPUs (Intel Xeon).", "Its runs, timed or not, include those on the perfect crystal, and any on an element, but not those behind its hull of competing phases."]}}